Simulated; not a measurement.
{"formula": "US4Cl", "space_group": "P-1", "property": "altermagnetism and spin splitting", "method": {"name": "r²SCAN+rVV10", "program": "dft", "known_error": "Its classing of a given order agreed with a second analysis for all 137 antiferromagnets in our tests, so it is as sure as the calculated order and structure."}, "notes": ["These values belong to the calculated collinear order, which may well not be the real one, and another order would have others.", "The values leave out spin–orbit coupling.", "The remaining notes are on the crystal's structure and ground state.", "A partly filled 5f shell has several states in r²SCAN, and a calculation can end in one that is up to 0.1 eV per atom above the lowest, with another gap and another ranking of the magnetic orders. An order of the 5f electrons can distort a crystal far more here than it really does: in our tests it strained a cubic one by 3.5%.", "The moments on uranium are the spins alone, without the orbital moment, which opposes the spin and is usually as large or larger. The real moments on uranium, and their order, may be quite different, or they may vanish.", "r²SCAN puts the filled 5f levels of uranium too high and the empty ones too low, so the real gap may be much wider than r²SCAN's.", "With spin–orbit coupling a gap in r²SCAN+rVV10 is usually too narrow, so it needn't be nearer the real one than the gap without.", "r²SCAN+rVV10 can choose the wrong magnetic order, or give one to a crystal that really has none."], "caution": "The crystal's structure or ground state is in some doubt; see the notes after the results.", "values": {"is_altermagnet": false, "largest_spin_moment_within_a_sphere_μB": 1.24}, "structure": {"cell": {"a": 3.734, "b": 5.786, "c": 6.961, "alpha": 75.71, "beta": 75.07, "gamma": 89.75}, "sites": [["U", "1a", 0, 0, 0], ["S", "2i", 0.3416, 0.0987, 0.27], ["S", "2i", 0.3972, 0.7466, 0.2791], ["Cl", "1c", 0, 0.5, 0]], "relaxed_in": "r²SCAN+rVV10", "starting_structure": "a guess, made by putting other elements into another crystal's structure, and relaxing or resizing it with learned potentials"}, "ground_state": {"method": "r²SCAN+rVV10", "program": "dft", "energy_above_hull_meV_per_atom": 45, "magnetic_order": "antiferromagnetic", "kind_of_order_is_decided_in_this_method": false}, "notes_on_the_results": {"notes": ["In the calculated order, spins are parallel out to 3.73 Å, and opposed in all of the U–U pairs at 5.79 Å and in all at 6.87 Å. The real crystal's pattern can be another.", "It isn't an altermagnet, since a translation takes one spin's atoms to the other's, which makes the two spins' bands the same at every k-point. None of the orders that were searched is one.", "The remaining notes are on the crystal's structure and ground state.", "The crystal's relaxation began in space group C2/c with 12 atoms in the primitive cell, and didn't keep that symmetry.", "The magnetic order is undecided, since the lowest states are too close to rank with confidence.", "The gap depends on the order: in r²SCAN+rVV10 and on the same k-points, another state, with a net moment of 1.0 μB per formula unit, has a gap that is 0.16 eV narrower."]}}